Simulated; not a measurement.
{"formula": "Bi2Mg4O9", "space_group": "P-3c1", "property": "point defect", "of": {"defect": "Ni on Mg's site", "site": ["Mg", "4d", "1/3", "2/3", 0.0166]}, "method": {"name": "HSE06 supercell at one k-point, with the atoms held where r²SCAN left them after a search in PBEsol, and corrected for its size", "program": "VASP 6.6.1, with our DFT code for the band gap and the permittivities, and pydefect 0.10.1 for the correction", "known_error": "Twelve levels of V to Ni in five semiconductors, none an oxide or halide, lay 0.2 eV too near the valence band on average and up to 0.75."}, "notes": ["Where Ni has a partly filled d or f shell, its levels are less sure, since its structures and spins come from semilocal functionals, and a hybrid too can misplace such a shell.", "An electron that might trap itself beside it wasn't sought. Only the nearest neighbours are listed, so longer bonds may be left out.", "In such a compound of Bi, HSE06's gap may be too wide as well as too narrow, and the levels' depths err with it.", "The remaining notes are on the crystal's structure and ground state.", "The gap in r²SCAN is typically 20 to 30% too narrow, by our tests."], "values": {"host_band_gap_eV": 2.85, "stable_charges": [2, 1, 0], "transition_levels": [{"charges": "+2/+1", "above_valence_band_eV": 0.69, "below_conduction_band_eV": 2.16}, {"charges": "+1/0", "above_valence_band_eV": 1.18, "below_conduction_band_eV": 1.67}]}, "structure": {"cell": {"a": 5.287, "c": 14.23}, "sites": [["Bi", "4c", 0, 0, 0.1406], ["Mg", "4d", "1/3", "2/3", 0.0166], ["Mg", "4d", "1/3", "2/3", 0.3124], ["O", "6f", 0.2966, 0, 0.25], ["O", "12g", 0.0298, 0.3704, 0.9163]], "relaxed_in": "r²SCAN", "starting_structure": "a calculated one from the Alexandria database"}, "ground_state": {"method": "r²SCAN", "program": "our DFT code", "energy_above_hull_meV_per_atom": 0, "magnetic_order": "none"}, "notes_on_the_results": {"notes": ["Charges from +2 to −4 were calculated, in a supercell of 120 atoms whose images lie 10.6 Å apart. There, at one mean-value k-point, away from Γ, VASP relaxed 35 defect structures with PBEsol, and then, with r²SCAN, the best at each charge that the defect held. A relaxation stops, often at its first step in the second functional, once it is predicted to gain under 4 meV more in the first or 8 meV in the second, and that gain is counted. One that runs out of steps may have up to 50 meV left. The size correction (after Kumagai and Oba) uses a static permittivity of 9.8 to 13.7 by axis. Of two sites it is on the one that is lowest at a charge of 0, by 0.28 eV in PBEsol. Its other charges were started only there, and on another site its levels may differ.", "VASP then ran HSE06 on four of the defect's structures and on the perfect cell, with the atoms held. Those are the states that were stable in r²SCAN or might become so, with any other spin that lay lowest in PBEsol but that neither of the two could hold, and the hybrid hasn't tested any other charge. The valence-band top is the perfect cell's highest level, moved by r²SCAN's step from its k-point to the true top, and the gap of 2.8 eV is HSE06's by our DFT code. These values leave out spin–orbit coupling, which widens the ground state's gap by 0.04 eV.", "As the Fermi level rises through the gap, the defect's charge goes from +2 to +1, then 0. (+2/+1) lies 0.69 eV above the valence-band top and 2.16 eV below the conduction-band bottom. (+1/0) lies 1.18 eV above the valence-band top and 1.67 eV below the conduction-band bottom. No negative state was found to be stable in the gap.", "Counting from the valence-band top, the study from r²SCAN's energies, in the same gap, has (+2/+1) at 1.41 eV; (+1/0) at 1.75 eV.", "At a charge of 0, with two unpaired electrons and 87% of the atoms' spin on one Ni, it has 6 O at 2.05 to 2.08 Å, where Mg had 6 O at 2.06 to 2.13 Å. At a charge of +1, with one unpaired electron and 76% of the atoms' spin on one Ni, it has 6 O at 1.91 to 2.06 Å, where Mg had 6 O at 2.06 to 2.13 Å. At a charge of +2, it has 6 O at 1.91 Å, where Mg had 6 O at 2.06 to 2.13 Å.", "In HSE06 some of the charge is in a band at a charge of −2, so that state is left out."]}, "run_times": {"this_property": ["Our DFT code, HSE06 single point with band energies (30 atoms, 36 k-points, bands at 1 k-point): 78 s on 16 vCPUs (AMD EPYC).", "Our DFT code, r²SCAN single point with band energies (30 atoms, 72 k-points, bands at 4 k-points): 20 s on 4 vCPUs (AMD EPYC).", "Our DFT code, r²SCAN DFPT Γ-point phonons, permittivity and Born charges with their ground state (30 atoms, 50 k-points, further k-points of its own for the field's response): 2.0 min on 16 vCPUs (AMD EPYC).", "pydefect, finite-size charge corrections, 38 runs: 2 to 4 s each on 4 vCPUs, summing to 1.8 min.", "Its runs, timed or not, include those on the perfect crystal, and the semilocal search for the defect's structures."]}}